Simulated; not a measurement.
{"formula": "KRuAsO6", "space_group": "P312", "property": "Mössbauer parameters", "of": {"nucleus": "99Ru"}, "method": {"name": "r²SCAN", "program": "dft", "known_error": "In our tests its isomer shifts missed 11 measured ones by 0.06 mm/s on average, of a range of 1.9."}, "notes": ["The parameters are for atoms at rest. Velocities are for the γ ray of 89.4 keV. The coupling is eQVzz, for the excited level's tabulated quadrupole moment Q of +231 mb (Stone, IAEA, INDC(NDS)-0833, 2021).", "The isomer shift is against Ru metal, from the density at the nucleus by a straight line that is fitted to the measured shifts of 11 sites. Four of those are complex ions, which we calculated in salts of our own choice. We haven't compared this nucleus's calculated couplings with measured ones."], "caution": "The crystal's structure or ground state is in some doubt; see the notes after the results.", "structure": {"cell": {"a": 5.06, "c": 5.861}, "sites": [["K", "1a", 0, 0, 0], ["Ru", "1d", "1/3", "2/3", 0.5], ["As", "1f", "2/3", "1/3", 0.5], ["O", "6l", 0.4208, 0.0077, 0.6864]], "relaxed_in": "r²SCAN", "starting_structure": "a calculated one from the Alexandria database"}, "values": {"sites": {"Ru": {"isomer_shift_mm_per_s": 0.29, "quadrupole_coupling_mm_per_s": -3.02, "Vzz_1e21_V_per_m2": -39.0, "asymmetry": 0, "Vzz_axis": "along c"}}}, "ground_state": {"method": "r²SCAN", "program": "dft", "energy_above_hull_meV_per_atom": 68, "magnetic_order": "none"}, "notes_on_the_results": {"notes": ["By Löwdin's projections, Ru's d orbitals hold 5.98 electrons, and dxy + dx²−y² − (dxz + dyz)/2 − dz² is −0.69, with z along the axis of Vzz. These counts move charge from anions to cations, so they compare only between sites with like neighbours, and to about 0.03 electron. A positive imbalance makes Vzz more positive, but uneven p orbitals, which aren't counted, often outweigh it.", "The remaining notes are on the crystal's structure and ground state.", "Started from a learned potential's guess instead, DFT relaxes the crystal into another form, with space group C2 and 14.46 Å³ per atom, which is 15 meV per atom lower, and which the energy above the hull doesn't count.", "In r²SCAN, a gap as narrow as this crystal's is often half the real one, or less."]}, "run_times": {"this_property": ["r²SCAN single point with electric field gradients (9 atoms, 448 k-points): 13 s on 4 vCPUs (Intel Xeon).", "r²SCAN single point (9 atoms, 448 k-points): 17 s on 4 vCPUs (Intel Xeon).", "Together these used 2.0 vCPU-minutes."]}}